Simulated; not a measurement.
{"formula": "CsK2AsF6", "space_group": "P2_1/c", "property": "spin–orbit splittings at the band edges", "method": {"name": "r²SCAN with spin–orbit coupling", "program": "dft", "known_error": "In our tests on 11 semiconductors with no atom heavier than tellurium, r²SCAN's split-off energies were typically 5% under the measured ones (in Carrier and Wei, arXiv:cond-mat/0403409), while its gaps are usually too narrow, and its spin splittings have had only one test against measurement (Sakano et al., arXiv:1205.3005)."}, "notes": ["The bands, and so the gap, were made self-consistent with spin–orbit coupling, with no atom moved.", "The crystal has an inversion, which with time reversal keeps every level twofold, so no band's spins are split.", "Coordinates of k are in the reciprocal axes of the conventional cell.", "The remaining notes are on the crystal's structure and ground state.", "The gap of a halide in r²SCAN is typically 25 to 35% too narrow, by our tests."], "structure": {"cell": {"a": 6.305, "b": 6.9, "c": 10.841, "beta": 124.09}, "sites": [["Cs", "2a", 0, 0, 0], ["K", "4e", 0.2173, 0.0294, 0.7255], ["As", "2d", 0.5, 0, 0.5], ["F", "4e", 0.202, 0.1475, 0.4814], ["F", "4e", 0.2376, 0.7201, 0.8768], ["F", "4e", 0.4333, 0.1274, 0.3085]], "relaxed_in": "r²SCAN", "starting_structure": "a calculated one from the Alexandria database"}, "values": {"r²SCAN_gap_without_the_coupling_eV": 4.86, "r²SCAN_gap_with_the_coupling_eV": 4.84, "valence_top_at": "zone-boundary point k = (0, 0.5, 0.5)", "conduction_bottom_at": "zone-boundary point k = (0, 0.5, 0.5)", "valence_spin_splitting_meV": 0, "valence_spin_splitting_coefficient_α_eV_Å": 0, "conduction_spin_splitting_meV": 0, "conduction_spin_splitting_coefficient_α_eV_Å": 0}, "ground_state": {"method": "r²SCAN", "program": "dft", "energy_above_hull_meV_per_atom": 96, "magnetic_order": "none"}, "notes_on_the_results": {"notes": ["Without the coupling, neither edge is a threefold level that lies clear of the other bands, so no split-off energy is given."]}, "run_times": {"this_property": ["r²SCAN+SOC single point with band energies (20 atoms, 24 k-points, with a search for the band edges over many further k-points): 26 s on 16 vCPUs (Intel Xeon)."]}}